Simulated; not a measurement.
{"series": "Selective deposition: a molecule's loss from a layer of PhNMe₂ [N,N-dimethylaniline] on each surface, by H₂O [water]", "what_changes": "the surface", "about": "These values are gathered from the members' own records, and the series may have further members that aren't given here. A pair of members is compared in the methods that have both. The methods disagree on it if two put it in opposite orders, each by more than any stated margin, and it's otherwise too close to tell if one is within that margin. Signs are counted likewise. A percentage is null where the mean size is within the margin. Agreement between methods doesn't show that they're right.", "quantities": [{"quantity": "the energy of the fastest reaction's top, from the reactants, in eV", "methods_and_checks": ["Each member is the first loss from one small, full layer, of a molecule from its better-held half (or of the nearest pairs, for a disulfide). A molecule's going back as it came is left out of the losses by heat. Which sorts were searched depends on what lies near those molecules, such as a proton of the face's, so a difference between members may be their packings' doing. A lower path, or another reaction altogether, may exist. Plane-wave PAW DFT on slabs in the DFT code. Learned potentials proposed the structures, r²SCAN+rVV10 converged them, and any other method is a single point on those. Energies have no zero-point terms. The fastest of the searched reactions is taken for each member, by transition-state theory at 250 °C and 10 Pa, so its sort can change along the series. No rate can exceed the gas's collisions with a site. A star marks what is bound to the surface, and an amorphous face is one small patch, whose sites may not be typical. A product can fall back until its by-product leaves, or until a further step uses it up, which is assumed to take a second. An H atom that splits off an arriving molecule on a metal is assumed not to return. This method's transition states missed our check against measurements: r²SCAN+rVV10 put 18 of 19, mostly of small molecules on silicon and metals, lower against the gas than experiments do, and was off by 0.38 eV on average (76% of their mean size, or 3.7 decades in a rate at 250 °C), and rev-vdW-DF2 by 0.30 eV (59%). A second check judged r²SCAN+rVV10's mean errors by pass marks that we fixed beforehand. Its measurements are mostly of small molecules, and its desorptions mostly of weakly bound ones, near 200 K. The 55 free-energy barriers to desorption from metals were 22% off, mostly too high, which passes, but is no better than guessing one value for all (rev-vdW-DF2 was 30% off, mostly too low, and misses). Without Au and Ag r²SCAN+rVV10's error is 32%, which would miss. The 31 on bare oxides and graphite were 18% off, which passes (rev-vdW-DF2 was 29% off, and misses). The 20 prefactors of desorption were 1.5 decades off, mostly too high, which only just passes, but is no better than guessing one value for all. The 16 free-energy barriers to a first reaction on metals were 26% off, mostly too low, which misses (rev-vdW-DF2 was 26% off, mostly too low, and misses). The 14 free-energy barriers to a layer's decomposition on metals were 51% off, mostly too high, which misses, and is no better than guessing one value for all (rev-vdW-DF2 was 50% off, and misses). The worst was four times too high, in a perfect layer that left its fragments no free site, and 3 more layers gave no value. The 10 chances that a precursor reacts at a collision were 4.2 decades off, too high in 8, which misses, and is no better than guessing one value for all (rev-vdW-DF2 was 4.0 decades off, too high in 8, and misses). About half of those references are our estimates from the dose that saturates a face, whereas the calculation is for its best site. The 12 chances that H₂ or CH₄ reacts at a collision with a metal were 1.6 decades off, too high in 12, which passes (rev-vdW-DF2 was 1.0 decades off, too high in 10, and passes). The 43 full layers' densities were 27% off, which misses. On metals the outcome was right for 42 of 43 molecules that react on heating, and 18 of 27 that leave whole, which misses. Another 5 of its slowest cases hadn't ended. No rate was checked for a precursor of Mo, Ru or Hf, on a native oxide, or for any precursor on a layer. These are calculated steps on ideal slabs, and no forecast of whether or where a film grows, even where the methods agree. A rule that we built on such steps called 22 of 50 published cases of selective deposition rightly (44%), where always saying “no selectivity” gets 25."], "members": [{"member": "bare Ru(0001)", "note": "C₈H₁₀N* + H₂O → PhNMe₂ + OH*. A stretch of its way has no located saddle, and a higher one may lie there. In r²SCAN+rVV10 its products lie 0.98 eV above that top, which can matter more to its rate. Its cell is the wider one. The layer is crowded, in that its weakest molecule gains 1.3 eV less than a lone one in r²SCAN+rVV10. Any one molecule's loss can relieve that, so a fast loss may only thin the layer.", "r²SCAN+rVV10": 0.51, "rev-vdW-DF2": 0.66, "optB88-vdW": 0.65}, {"member": "bare W(110)", "note": "C₈H₁₀N* + H₂O → PhNMe₂ + OH*. Another proposed path, which might be lower, came to nothing in DFT. A stretch of its way has no located saddle, and a higher one may lie there. In r²SCAN+rVV10 its products lie 0.70 eV above that top, which can matter more to its rate. Its cell is the wider one. The layer is crowded, in that its weakest molecule gains 0.9 eV less than a lone one in r²SCAN+rVV10. Any one molecule's loss can relieve that, so a fast loss may only thin the layer. ", "r²SCAN+rVV10": 1.07, "rev-vdW-DF2": 1.13, "optB88-vdW": 1.08}], "agreement": {"margin": 0.03, "all methods": {"on_each_member's_sign": {"agree": 2, "disagree": 0}, "on_each_pair's_order": {"agree": 1, "disagree": 0}}, "rev-vdW-DF2 against r²SCAN+rVV10": {"on_each_member's_sign": {"agree": 2, "disagree": 0}, "on_each_pair's_order": {"agree": 1, "disagree": 0}, "mean_difference": 0.105, "mean_absolute_difference_as_percent_of_the_mean_size": 13.3, "mean_absolute_difference_in_changes_between_members_as_percent_of_their_mean_size": 16.1}, "optB88-vdW against r²SCAN+rVV10": {"on_each_member's_sign": {"agree": 2, "disagree": 0}, "on_each_pair's_order": {"agree": 1, "disagree": 0}, "mean_difference": 0.075, "mean_absolute_difference_as_percent_of_the_mean_size": 9.5, "mean_absolute_difference_in_changes_between_members_as_percent_of_their_mean_size": 23.2}}}, {"quantity": "the fastest reaction's barrier from the bound molecule, in eV", "methods_and_checks": ["Each member is the first loss from one small, full layer, of a molecule from its better-held half (or of the nearest pairs, for a disulfide). A molecule's going back as it came is left out of the losses by heat. Which sorts were searched depends on what lies near those molecules, such as a proton of the face's, so a difference between members may be their packings' doing. A lower path, or another reaction altogether, may exist. Plane-wave PAW DFT on slabs in the DFT code. Learned potentials proposed the structures, r²SCAN+rVV10 converged them, and any other method is a single point on those. Energies have no zero-point terms. The fastest of the searched reactions is taken for each member, by transition-state theory at 250 °C and 10 Pa, so its sort can change along the series. No rate can exceed the gas's collisions with a site. A star marks what is bound to the surface, and an amorphous face is one small patch, whose sites may not be typical. A product can fall back until its by-product leaves, or until a further step uses it up, which is assumed to take a second. An H atom that splits off an arriving molecule on a metal is assumed not to return. This method's transition states missed our check against measurements: r²SCAN+rVV10 put 18 of 19, mostly of small molecules on silicon and metals, lower against the gas than experiments do, and was off by 0.38 eV on average (76% of their mean size, or 3.7 decades in a rate at 250 °C), and rev-vdW-DF2 by 0.30 eV (59%). A second check judged r²SCAN+rVV10's mean errors by pass marks that we fixed beforehand. Its measurements are mostly of small molecules, and its desorptions mostly of weakly bound ones, near 200 K. The 55 free-energy barriers to desorption from metals were 22% off, mostly too high, which passes, but is no better than guessing one value for all (rev-vdW-DF2 was 30% off, mostly too low, and misses). Without Au and Ag r²SCAN+rVV10's error is 32%, which would miss. The 31 on bare oxides and graphite were 18% off, which passes (rev-vdW-DF2 was 29% off, and misses). The 20 prefactors of desorption were 1.5 decades off, mostly too high, which only just passes, but is no better than guessing one value for all. The 16 free-energy barriers to a first reaction on metals were 26% off, mostly too low, which misses (rev-vdW-DF2 was 26% off, mostly too low, and misses). The 14 free-energy barriers to a layer's decomposition on metals were 51% off, mostly too high, which misses, and is no better than guessing one value for all (rev-vdW-DF2 was 50% off, and misses). The worst was four times too high, in a perfect layer that left its fragments no free site, and 3 more layers gave no value. The 10 chances that a precursor reacts at a collision were 4.2 decades off, too high in 8, which misses, and is no better than guessing one value for all (rev-vdW-DF2 was 4.0 decades off, too high in 8, and misses). About half of those references are our estimates from the dose that saturates a face, whereas the calculation is for its best site. The 12 chances that H₂ or CH₄ reacts at a collision with a metal were 1.6 decades off, too high in 12, which passes (rev-vdW-DF2 was 1.0 decades off, too high in 10, and passes). The 43 full layers' densities were 27% off, which misses. On metals the outcome was right for 42 of 43 molecules that react on heating, and 18 of 27 that leave whole, which misses. Another 5 of its slowest cases hadn't ended. No rate was checked for a precursor of Mo, Ru or Hf, on a native oxide, or for any precursor on a layer. These are calculated steps on ideal slabs, and no forecast of whether or where a film grows, even where the methods agree. A rule that we built on such steps called 22 of 50 published cases of selective deposition rightly (44%), where always saying “no selectivity” gets 25."], "members": [{"member": "bare Ru(0001)", "note": "C₈H₁₀N* + H₂O → PhNMe₂ + OH*. A stretch of its way has no located saddle, and a higher one may lie there. In r²SCAN+rVV10 its products lie 0.98 eV above that top, which can matter more to its rate. Its cell is the wider one. The layer is crowded, in that its weakest molecule gains 1.3 eV less than a lone one in r²SCAN+rVV10. Any one molecule's loss can relieve that, so a fast loss may only thin the layer.", "r²SCAN+rVV10": 0.98, "rev-vdW-DF2": 1.04, "optB88-vdW": 1.07}, {"member": "bare W(110)", "note": "C₈H₁₀N* + H₂O → PhNMe₂ + OH*. Another proposed path, which might be lower, came to nothing in DFT. A stretch of its way has no located saddle, and a higher one may lie there. In r²SCAN+rVV10 its products lie 0.70 eV above that top, which can matter more to its rate. Its cell is the wider one. The layer is crowded, in that its weakest molecule gains 0.9 eV less than a lone one in r²SCAN+rVV10. Any one molecule's loss can relieve that, so a fast loss may only thin the layer. ", "r²SCAN+rVV10": 1.33, "rev-vdW-DF2": 1.36, "optB88-vdW": 1.37}], "agreement": {"margin": 0.03, "all methods": {"on_each_member's_sign": {"agree": 2, "disagree": 0}, "on_each_pair's_order": {"agree": 1, "disagree": 0}}, "rev-vdW-DF2 against r²SCAN+rVV10": {"on_each_member's_sign": {"agree": 2, "disagree": 0}, "on_each_pair's_order": {"agree": 1, "disagree": 0}, "mean_difference": 0.045, "mean_absolute_difference_as_percent_of_the_mean_size": 3.9, "mean_absolute_difference_in_changes_between_members_as_percent_of_their_mean_size": 8.6}, "optB88-vdW against r²SCAN+rVV10": {"on_each_member's_sign": {"agree": 2, "disagree": 0}, "on_each_pair's_order": {"agree": 1, "disagree": 0}, "mean_difference": 0.065, "mean_absolute_difference_as_percent_of_the_mean_size": 5.6, "mean_absolute_difference_in_changes_between_members_as_percent_of_their_mean_size": 14.3}}}, {"quantity": "the fastest reaction's effective free-energy barrier G at 250 °C and 10 Pa, in eV, such that its rate for a site is (kT/h) exp(−G/kT)", "methods_and_checks": ["Each member is the first loss from one small, full layer, of a molecule from its better-held half (or of the nearest pairs, for a disulfide). A molecule's going back as it came is left out of the losses by heat. Which sorts were searched depends on what lies near those molecules, such as a proton of the face's, so a difference between members may be their packings' doing. A lower path, or another reaction altogether, may exist. Plane-wave PAW DFT on slabs in the DFT code. Learned potentials proposed the structures, r²SCAN+rVV10 converged them, and any other method is a single point on those. Energies have no zero-point terms. The fastest of the searched reactions is taken for each member, by transition-state theory at 250 °C and 10 Pa, so its sort can change along the series. No rate can exceed the gas's collisions with a site. A star marks what is bound to the surface, and an amorphous face is one small patch, whose sites may not be typical. A product can fall back until its by-product leaves, or until a further step uses it up, which is assumed to take a second. An H atom that splits off an arriving molecule on a metal is assumed not to return. This method's transition states missed our check against measurements: r²SCAN+rVV10 put 18 of 19, mostly of small molecules on silicon and metals, lower against the gas than experiments do, and was off by 0.38 eV on average (76% of their mean size, or 3.7 decades in a rate at 250 °C), and rev-vdW-DF2 by 0.30 eV (59%). A second check judged r²SCAN+rVV10's mean errors by pass marks that we fixed beforehand. Its measurements are mostly of small molecules, and its desorptions mostly of weakly bound ones, near 200 K. The 55 free-energy barriers to desorption from metals were 22% off, mostly too high, which passes, but is no better than guessing one value for all (rev-vdW-DF2 was 30% off, mostly too low, and misses). Without Au and Ag r²SCAN+rVV10's error is 32%, which would miss. The 31 on bare oxides and graphite were 18% off, which passes (rev-vdW-DF2 was 29% off, and misses). The 20 prefactors of desorption were 1.5 decades off, mostly too high, which only just passes, but is no better than guessing one value for all. The 16 free-energy barriers to a first reaction on metals were 26% off, mostly too low, which misses (rev-vdW-DF2 was 26% off, mostly too low, and misses). The 14 free-energy barriers to a layer's decomposition on metals were 51% off, mostly too high, which misses, and is no better than guessing one value for all (rev-vdW-DF2 was 50% off, and misses). The worst was four times too high, in a perfect layer that left its fragments no free site, and 3 more layers gave no value. The 10 chances that a precursor reacts at a collision were 4.2 decades off, too high in 8, which misses, and is no better than guessing one value for all (rev-vdW-DF2 was 4.0 decades off, too high in 8, and misses). About half of those references are our estimates from the dose that saturates a face, whereas the calculation is for its best site. The 12 chances that H₂ or CH₄ reacts at a collision with a metal were 1.6 decades off, too high in 12, which passes (rev-vdW-DF2 was 1.0 decades off, too high in 10, and passes). The 43 full layers' densities were 27% off, which misses. On metals the outcome was right for 42 of 43 molecules that react on heating, and 18 of 27 that leave whole, which misses. Another 5 of its slowest cases hadn't ended. No rate was checked for a precursor of Mo, Ru or Hf, on a native oxide, or for any precursor on a layer. These are calculated steps on ideal slabs, and no forecast of whether or where a film grows, even where the methods agree. A rule that we built on such steps called 22 of 50 published cases of selective deposition rightly (44%), where always saying “no selectivity” gets 25."], "members": [{"member": "bare Ru(0001)", "note": "C₈H₁₀N* + H₂O → PhNMe₂ + OH*. A stretch of its way has no located saddle, and a higher one may lie there. In r²SCAN+rVV10 its products lie 0.98 eV above that top, which can matter more to its rate. In r²SCAN+rVV10 that rate is 10^-6.6 s⁻¹. Its cell is the wider one. The layer is crowded, in that its weakest molecule gains 1.3 eV less than a lone one in r²SCAN+rVV10. Any one molecule's loss can relieve that, so a fast loss may only thin the layer.", "r²SCAN+rVV10": 2.04, "rev-vdW-DF2": 1.95, "optB88-vdW": 1.94}, {"member": "bare W(110)", "note": "C₈H₁₀N* + H₂O → PhNMe₂ + OH*. Another proposed path, which might be lower, came to nothing in DFT. A stretch of its way has no located saddle, and a higher one may lie there. In r²SCAN+rVV10 its products lie 0.70 eV above that top, which can matter more to its rate. In r²SCAN+rVV10 that rate is 10^-10.2 s⁻¹. Its cell is the wider one. The layer is crowded, in that its weakest molecule gains 0.9 eV less than a lone one in r²SCAN+rVV10. Any one molecule's loss can relieve that, so a fast loss may only thin the layer. ", "r²SCAN+rVV10": 2.41, "rev-vdW-DF2": 2.4, "optB88-vdW": 2.35}], "agreement": {"margin": 0.05, "all methods": {"on_each_member's_sign": {"agree": 2, "disagree": 0}, "on_each_pair's_order": {"agree": 1, "disagree": 0}}, "rev-vdW-DF2 against r²SCAN+rVV10": {"on_each_member's_sign": {"agree": 2, "disagree": 0}, "on_each_pair's_order": {"agree": 1, "disagree": 0}, "mean_difference": -0.05, "mean_absolute_difference_as_percent_of_the_mean_size": 2.2, "mean_absolute_difference_in_changes_between_members_as_percent_of_their_mean_size": 21.6}, "optB88-vdW against r²SCAN+rVV10": {"on_each_member's_sign": {"agree": 2, "disagree": 0}, "on_each_pair's_order": {"agree": 1, "disagree": 0}, "mean_difference": -0.08, "mean_absolute_difference_as_percent_of_the_mean_size": 3.6, "mean_absolute_difference_in_changes_between_members_as_percent_of_their_mean_size": 10.8}}}]}